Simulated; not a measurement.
{"formula": "C20H20Br4O8", "space_group": "P-1", "property": "refractive index and optical absorption", "method": {"name": "r²SCAN+rVV10 by independent particles, moved to HSE06's gap, without excitons, local fields, phonons or spin–orbit coupling", "program": "dft", "known_error": "In our tests on three crystals of molecules or rare-gas atoms the refractive index was 6 to 9% too high, partly because their relaxed cells are denser than the measured ones."}, "notes": ["Local fields, which are strong in a molecule or a molecular ion, would lower the index most along its bonds, and can halve the birefringence, though they hardly changed a carbonate's.", "The onsets rest on HSE06's gap, which is too narrow in such crystals, and leave out excitons, which lower a real edge and so take back much of that error, or reverse it. In our two tests, that gap lay 0.3 and 0.4 eV above the measured edge of absorption.", "Coordinates of k are in the reciprocal axes of the conventional cell."], "caution": "The crystal's structure or ground state is in some doubt; see the notes after the results.", "values": {"refractive_index_at_long_wavelengths": 1.89, "electronic_permittivity": 3.57, "refractive_index_at_589_nm": 2.45, "refractive_index_at_589_nm_by_polarisation": {"at 32° from c": 1.65, "at 38° from b": 1.81, "at 31° from a": 3.47}, "birefringence_at_long_wavelengths": 0.597, "birefringence_at_589_nm": 1.813, "abbe_number": null, "onset_of_direct_absorption_at_1_per_μm_eV": 2.25, "onset_above_band_gap_eV": 0.0, "onset_of_direct_absorption_at_10_per_μm_eV": 2.25, "direct_absorption_at_589_nm_per_μm": 0, "efficiency_of_an_ideal_solar_cell_0.5_μm_thick_by_direct_absorption_percent": 13.5}, "structure": {"cell": {"a": 6.841, "b": 7.637, "c": 11.868, "alpha": 100.77, "beta": 96.62, "gamma": 106.76}, "sites": [["C", "2i", 0.0179, 0.1215, 0.1969], ["C", "2i", 0.0993, 0.2595, 0.5086], ["C", "2i", 0.1055, 0.2261, 0.8871], ["C", "2i", 0.1494, 0.6361, 0.1601], ["C", "2i", 0.1441, 0.0452, 0.8824], ["C", "2i", 0.1681, 0.2725, 0.3935], ["C", "2i", 0.3165, 0.0243, 0.9432], ["C", "2i", 0.3522, 0.8445, 0.9232], ["C", "2i", 0.3702, 0.6914, 0.2185], ["C", "2i", 0.4737, 0.1787, 0.0249], ["H", "2i", 0.0645, 0.7552, 0.4967], ["H", "2i", 0.0433, 0.5562, 0.2076], ["H", "2i", 0.133, 0.5503, 0.0727], ["H", "2i", 0.1376, 0.1506, 0.545], ["H", "2i", 0.1629, 0.4024, 0.3697], ["H", "2i", 0.237, 0.7243, 0.8638], ["H", "2i", 0.3234, 0.2611, 0.3929], ["H", "2i", 0.4151, 0.5675, 0.224], ["H", "2i", 0.476, 0.7822, 0.1766], ["H", "2i", 0.4521, 0.315, 0.0428], ["O", "2i", 0.0195, 0.114, 0.3087], ["O", "2i", 0.0968, 0.8034, 0.1513], ["O", "2i", 0.1311, 0.2483, 0.1644], ["O", "2i", 0.2336, 0.3816, 0.9181], ["Br", "2i", 0.247, 0.4958, 0.6231], ["Br", "2i", 0.4131, 0.8353, 0.3799]], "relaxed_in": "r²SCAN+rVV10", "starting_structure": "a measured one from the Crystallography Open Database"}, "ground_state": {"method": "r²SCAN+rVV10", "program": "dft", "energy_above_hull_meV_per_atom": 264, "magnetic_order": "none"}, "notes_on_the_results": {"notes": ["Every transition is moved up by 0.58 eV, which makes the least direct gap 2.25 eV, as in HSE06. That is also its band gap.", "The transition across r²SCAN+rVV10's least direct gap, at the zone-boundary point k = (0, 0.5, −0.5), is allowed: its Kane energy 2|p|²/m is 1.60 eV, as a mean over polarisations.", "Some polarisation reaches 1 per μm at 2.25 eV, and each has done so by 3.39 eV. But they don't all reach it at once until 5.60 eV.", "Up to 9 eV, the mean ε₂, smoothed by 0.1 eV, has 6 peaks, of which the lowest in energy and the most prominent are 6.6 at 2.5 eV, 1.6 at 6.1 eV, 1.6 at 7.3 eV and 2.6 at 8.3 eV.", "The mean index doesn't rise from 656 nm to 486, where it is 2.18 and 2.04, so it has no Abbe number.", "Sunlight (AM1.5G) offers 9.8 mA/cm² above the band gap of 2.25 eV, of which a film 500 nm thick on a mirror, with no reflection at its front, absorbs 7.5. With only the radiative loss of a perfect absorber with that gap, a film's efficiency would be 13.5%.", "The remaining notes are on the crystal's structure and ground state.", "Its volume ends 5% smaller than in the measured structure from which it began. The calculation leaves out thermal and zero-point expansion.", "In our tests on crystals of molecules, so narrow a gap in r²SCAN+rVV10 was typically 25 to 40% narrower than HSE06's, which may itself be too narrow."]}, "run_times": {"this_property": ["HSE06 single point with band energies (52 atoms, 18 k-points, bands at 6 k-points): 37 s on 32 vCPUs (Intel Xeon).", "r²SCAN+rVV10 single point with independent-particle optics (52 atoms, 40 k-points, 20-point k-mesh for the optics, 222 bands, k·p interpolation between the k-points): 31 s on 16 vCPUs (AMD EPYC).", "r²SCAN+rVV10 single point with independent-particle optics (52 atoms, 40 k-points, 1 k-point for the optics, 69 empty bands): 49 s on 16 vCPUs (Intel Xeon).", "Together these used 41 vCPU-minutes."]}}